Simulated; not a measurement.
{"material": "ZrO2 with Sr on 6.25% of the cation sites and compensating vacancies on 3.12% of the O sites, as a (001) film at -2% biaxial strain", "series": ["ZrO2 with n Sr on cation sites and n anion vacancies, in a cell of 32 formula units, as a (001) film at -2% strain: the number n changes", "Fluorite oxides with 2 Sr on cation sites and 2 anion vacancies, in a cell of 32 formula units, as a (001) film at -2% strain: the host changes", "ZrO2 with 2 Sr on cation sites and 2 anion vacancies, in a cell of 32 formula units, as a (001) film: the strain changes", "ZrO2 with 2 X on cation sites and 2 anion vacancies, in a cell of 32 formula units, as a (001) film at -2% strain: the element X changes"], "method": "Plane-wave PAW DFT in our DFT code, with static nuclei, in a neutral periodic cell of 32 formula units, Zr30Sr2O62. Structures were searched with the learned potential PET-MAD, which also proposed the steps, and relaxed on r²SCAN+rVV10's forces at the k-point (¼, ¼, ¼). Values in r²SCAN, PBEsol and LDA are each relaxed again in that functional, on its own lattice, and HSE06's are single points on the r²SCAN+rVV10 structures. Energies, gaps and charges are taken on four k-points that include Γ, after a search for lower electronic states, which also tries spin in the main method, and in the others if the gap is narrow. A gap is between the last filled and the first empty level there, a defect's included. The smooth cutoff is centred at 570 eV, or 510 eV in HSE06. The film is a bulk cell with no surfaces, whose plane is held at this strain from the same composition's stress-free polar phase (positive is tensile). It can stretch and shear out of that plane. The polar phase's long axis is a, its polar and spacer layers alternate along b, and its polar axis is c. Space groups are those of the pure oxides. Each phase was tested for a plateau by relaxing its atoms further, towards 0.001 eV/Å, and then its cell if they moved, and any fall of over 0.5 meV per formula unit was kept. The cations are in one fixed quasi-random arrangement. Coordinations are Hoppe's effective ones, with their weighted bond lengths. PET-MAD tried each compensating vacancy or guest anion on each site in turn, separately in each stress-free phase. With several such vacancies that reaches only a few of their arrangements, so a phase's lowest one may lie several to tens of meV per formula unit under the one that is given. The search for the tetragonal phase leans against forms in which Hf and Zr lose their eighth bond, and of two searches for a sevenfold phase, one that keeps it whole is preferred to one that half collapses. Each rival phase is clamped to the same plane, in the lowest of the orientations that fit it best. The polar phase has the film's named orientation, and is listed again in its own lowest one, which is the fair match for its rivals. Lattices are in the first one's axes. The orientations that are tried follow the pure phase's shape and symmetry, so with dopants or vacancies an untried one can lie lower. The other methods keep the main one's orientations, which needn't be their lowest, as the functionals differ in how far they favour a denser one. A phase that wasn't found may last in an orientation that fits less well. Two cells' levels are lined up by the mean electrostatic potential at their O atoms. There is no vibrational, surface or interface energy.", "known_errors": ["The checks against measurements give mean differences, for r²SCAN+rVV10 unless another method is named. Our marks were set beforehand. A value's is in brackets, and changes between compositions or stresses have to be within 50% of their size, with 80% going the right way.", "The polar phase's lattice constants, against measured ones of HfO2 with Ce, Y or Zr and of ZrO2: 0.6% off on 16 values (mark 1%). This met our marks.", "The HSE06 gap, against a film of Hf0.5Zr0.5O2: 6% too high on 1 value (mark 10%). This met our marks.", "The tetragonal phase's energy over the monoclinic's at 0 K, against the heats of that change in hot HfO2 and ZrO2: 28% too high on 2 values (mark 30%); the change is 98% off. This missed our marks.", "Whether the dopants with which one lab found a high remanent polarisation (Y, La, Sr, Ba, Nd, Sm and Er) favour polar over monoclinic HfO2, at 6.25%, more than those with a low one (Al, Ga, In, Mg, Co and Ni): 42 of 42 pairs go the right way. This met our marks. The order within either group wasn't tested.", "Which way HfO2's phases move with more Y, Sr, Ba, Mg or Ce, against experiment: 5 of 6 go the right way. This met our marks. The wrong one is Mg's.", "Other dopants weren't checked, nor the effects of vacancies or strain.", "VASP's r²SCAN+rVV10 differs by 6% on 23 energies (of 36 meV per formula unit on average).", "In undoped crystals, on 33 energies (of 47 meV per formula unit on average), the differences from the RPA are 6% for r²SCAN+rVV10, 33% for r²SCAN, 13% for PBEsol, 35% for LDA and 50% for HSE06.", "A doped cell's stress-free phases are searched twice, the second time harder. So a lower form may remain.", "Another quasi-random arrangement of the dopants changed 84 energies between phases by 24% on average, and 28 meV per formula unit at most."], "energy_over_the_polar_phase_meV_per_formula_unit": {"monoclinic (P2₁/c)": {"r²SCAN+rVV10": 14.4, "r²SCAN": -0.1, "PBEsol": -1.6, "LDA": 12.0, "HSE06": -10.7, "methods_agree_on_the_sign": "no"}, "antipolar orthorhombic (Pbca)": {"r²SCAN+rVV10": -52.0, "r²SCAN": -49.5, "PBEsol": -49.3, "LDA": -51.4, "HSE06": -47.9, "methods_agree_on_the_sign": "yes"}, "tetragonal (P4₂/nmc)": {"r²SCAN+rVV10": -14.8, "r²SCAN": -8.9, "PBEsol": -17.5, "LDA": -39.3, "HSE06": -11.7, "methods_agree_on_the_sign": "yes"}, "best-oriented polar": {"r²SCAN+rVV10": -23.6, "r²SCAN": -22.5, "PBEsol": -22.8, "LDA": -24.1, "HSE06": -21.8, "methods_agree_on_the_sign": "yes"}}, "lowest_of_these": {"r²SCAN+rVV10": "antipolar", "r²SCAN": "antipolar", "PBEsol": "antipolar", "LDA": "antipolar", "HSE06": "antipolar"}, "changes": {"from": "ZrO2 with Sr on 6.25% of the cation sites and compensating vacancies on 3.12% of the O sites, as a (001) film at 0% biaxial strain", "the monoclinic (P2₁/c) phase's energy over that of the polar phase in the film's named orientation, in meV per formula unit": {"r²SCAN+rVV10": 5.2, "r²SCAN": 3.8, "PBEsol": 7.2, "LDA": 8.8, "HSE06": 3.6, "methods_agree_on_the_sign": "yes"}, "the antipolar orthorhombic (Pbca) phase's energy over that of the polar phase in the film's named orientation, in meV per formula unit": {"r²SCAN+rVV10": -29.0, "r²SCAN": -28.7, "PBEsol": -28.0, "LDA": -28.7, "HSE06": -28.3, "methods_agree_on_the_sign": "yes"}, "the tetragonal (P4₂/nmc) phase's energy over that of the polar phase in the film's named orientation, in meV per formula unit": {"LDA": -25.4, "methods_agree_on_the_sign": "yes", "note": "In the other case the tetragonal cell has lost many of its eighth bonds."}, "the best-oriented polar phase's energy over that of the polar phase in the film's named orientation, in meV per formula unit": {"r²SCAN+rVV10": -23.6, "r²SCAN": -22.5, "PBEsol": -22.8, "LDA": -24.1, "HSE06": -21.8, "methods_agree_on_the_sign": "yes"}, "the polar phase's gap, in eV": {"r²SCAN+rVV10": 0.08, "r²SCAN": 0.07, "PBEsol": 0.06, "LDA": 0.07, "HSE06": 0.08, "methods_agree_on_the_sign": "yes"}, "the polar phase's last filled and first empty levels, in eV": {"HSE06": [0.01, 0.1]}}, "phases": {"polar orthorhombic (Pca2₁)": {"search": "PET-MAD relaxed 17 starts, of which 17 kept this phase, and r²SCAN+rVV10 refined 1.", "r²SCAN+rVV10": {"a_b_c_A": [5.188, 4.965, 5.205], "volume_per_cation_site_A3": 33.51, "by_element": {"Sr": {"coordination": 6.1, "bond_A": 2.441, "bader_charge_e": 1.59}, "Zr": {"coordination": 6.5, "bond_A": 2.125, "bader_charge_e": 2.67}, "O": {"coordination": 3.3, "bond_A": 2.127, "bader_charge_e": -1.35}}, "mean_anion_shifts_from_fluorite_A": {"tetragonal_along_a": 0.336, "polar_along_c": 0.294, "antipolar_along_c": 0.296}, "mean_stress_in_the_plane_GPa": -8.5, "rms_shift_from_the_pure_phase_A": 0.17}, "r²SCAN": {"a_b_c_A": [5.203, 4.977, 5.217]}, "PBEsol": {"a_b_c_A": [5.173, 4.955, 5.194]}, "LDA": {"a_b_c_A": [5.129, 4.921, 5.156]}, "gap_eV": {"r²SCAN+rVV10": 4.02, "r²SCAN": 4.06, "PBEsol": 3.55, "LDA": 3.53, "HSE06": 5.12}, "lowest_sites_found": [{"what": "anion vacancy", "bonded_sites": ["Sr", "Zr", "Zr"], "nearest_dopant_A": 2.0, "nearest_vacancy_A": 6.9}, {"what": "anion vacancy", "bonded_sites": ["Sr", "Zr", "Zr"], "nearest_dopant_A": 2.0, "nearest_vacancy_A": 6.9}]}, "monoclinic (P2₁/c)": {"search": "PET-MAD relaxed 20 starts, of which 18 kept this phase, and r²SCAN+rVV10 refined 2.", "r²SCAN+rVV10": {"a_b_c_A": [5.188, 4.965, 5.412], "angles_deg": [96.9, 90.1, 90.0], "volume_per_cation_site_A3": 34.6, "by_element": {"Sr": {"coordination": 5.5, "bond_A": 2.397, "bader_charge_e": 1.59}, "Zr": {"coordination": 6.4, "bond_A": 2.118, "bader_charge_e": 2.67}, "O": {"coordination": 3.3, "bond_A": 2.123, "bader_charge_e": -1.34}}, "mean_stress_in_the_plane_GPa": -8.2}, "r²SCAN": {"a_b_c_A": [5.203, 4.977, 5.435], "angles_deg": [97.1, 90.0, 90.0]}, "PBEsol": {"a_b_c_A": [5.173, 4.955, 5.409], "angles_deg": [97.4, 90.1, 90.0]}, "LDA": {"a_b_c_A": [5.129, 4.921, 5.361], "angles_deg": [97.3, 90.1, 90.0]}, "gap_eV": {"r²SCAN+rVV10": 3.9, "r²SCAN": 3.91, "PBEsol": 3.42, "LDA": 3.42, "HSE06": 5.0}, "last_filled_and_first_empty_levels'_shifts_from_the_polar_phase_eV": {"HSE06": [-0.01, -0.13]}, "lowest_sites_found": [{"what": "anion vacancy", "bonded_sites": ["Sr", "Zr", "Zr"], "nearest_dopant_A": 2.0, "nearest_vacancy_A": 4.7}, {"what": "anion vacancy", "bonded_sites": ["Sr", "Zr", "Zr"], "nearest_dopant_A": 2.0, "nearest_vacancy_A": 4.7}]}, "antipolar orthorhombic (Pbca)": {"search": "PET-MAD relaxed 18 starts, of which 17 kept this phase, and r²SCAN+rVV10 refined 1.", "r²SCAN+rVV10": {"a_b_c_A": [5.188, 4.965, 5.286], "angles_deg": [90.0, 88.4, 90.0], "volume_per_cation_site_A3": 34.03, "by_element": {"Sr": {"coordination": 7.2, "bond_A": 2.52, "bader_charge_e": 1.6}, "Zr": {"coordination": 6.5, "bond_A": 2.134, "bader_charge_e": 2.68}, "O": {"coordination": 3.3, "bond_A": 2.135, "bader_charge_e": -1.35}}, "mean_stress_in_the_plane_GPa": -2.4}, "r²SCAN": {"a_b_c_A": [5.203, 4.977, 5.299], "angles_deg": [90.0, 88.4, 90.0]}, "PBEsol": {"a_b_c_A": [5.173, 4.955, 5.276], "angles_deg": [90.0, 88.3, 90.0]}, "LDA": {"a_b_c_A": [5.129, 4.921, 5.233], "angles_deg": [90.0, 88.4, 90.0]}, "gap_eV": {"r²SCAN+rVV10": 4.22, "r²SCAN": 4.23, "PBEsol": 3.71, "LDA": 3.71, "HSE06": 5.34}, "last_filled_and_first_empty_levels'_shifts_from_the_polar_phase_eV": {"HSE06": [-0.13, 0.09]}, "lowest_sites_found": [{"what": "anion vacancy", "bonded_sites": ["Zr", "Zr", "Zr"], "nearest_dopant_A": 3.7, "nearest_vacancy_A": 5.2}, {"what": "anion vacancy", "bonded_sites": ["Zr", "Zr", "Zr"], "nearest_dopant_A": 3.7, "nearest_vacancy_A": 5.2}]}, "tetragonal (P4₂/nmc)": {"search": "PET-MAD relaxed 19 starts, of which 18 kept this phase, and r²SCAN+rVV10 refined 2.", "r²SCAN+rVV10": {"a_b_c_A": [5.188, 4.965, 5.168], "angles_deg": [90.3, 89.7, 90.0], "volume_per_cation_site_A3": 33.28, "by_element": {"Sr": {"coordination": 7.8, "bond_A": 2.444, "bader_charge_e": 1.59}, "Zr": {"coordination": 6.8, "bond_A": 2.146, "bader_charge_e": 2.69}, "O": {"coordination": 3.4, "bond_A": 2.155, "bader_charge_e": -1.35}}, "mean_stress_in_the_plane_GPa": -6.7, "rms_shift_from_the_pure_phase_A": 0.21, "share_of_Hf_and_Zr_with_eight_bonds_of_those_that_vacancies_allow": 0.98}, "r²SCAN": {"a_b_c_A": [5.203, 4.977, 5.182], "angles_deg": [90.4, 89.6, 90.0]}, "PBEsol": {"a_b_c_A": [5.173, 4.955, 5.153], "angles_deg": [90.3, 89.7, 90.0]}, "LDA": {"a_b_c_A": [5.129, 4.921, 5.108], "angles_deg": [90.3, 89.8, 90.0]}, "gap_eV": {"r²SCAN+rVV10": 4.51, "r²SCAN": 4.54, "PBEsol": 3.97, "LDA": 3.95, "HSE06": 5.65}, "last_filled_and_first_empty_levels'_shifts_from_the_polar_phase_eV": {"HSE06": [-0.03, 0.49]}, "lowest_sites_found": [{"what": "anion vacancy", "bonded_sites": ["Zr", "Zr", "Zr", "Zr"], "nearest_dopant_A": 4.0, "nearest_vacancy_A": 5.3}, {"what": "anion vacancy", "bonded_sites": ["Zr", "Zr", "Zr", "Zr"], "nearest_dopant_A": 4.0, "nearest_vacancy_A": 5.3}]}, "best-oriented polar": {"search": "PET-MAD relaxed 17 starts, of which 17 kept this phase, and r²SCAN+rVV10 refined 1.", "r²SCAN+rVV10": {"a_b_c_A": [5.188, 4.965, 5.319], "volume_per_cation_site_A3": 34.25, "by_element": {"Sr": {"coordination": 6.1, "bond_A": 2.456, "bader_charge_e": 1.6}, "Zr": {"coordination": 6.5, "bond_A": 2.136, "bader_charge_e": 2.68}, "O": {"coordination": 3.3, "bond_A": 2.139, "bader_charge_e": -1.35}}, "mean_stress_in_the_plane_GPa": -1.4}, "r²SCAN": {"a_b_c_A": [5.203, 4.977, 5.334]}, "PBEsol": {"a_b_c_A": [5.173, 4.955, 5.306]}, "LDA": {"a_b_c_A": [5.129, 4.921, 5.261]}, "gap_eV": {"r²SCAN+rVV10": 3.99, "r²SCAN": 4.04, "PBEsol": 3.54, "LDA": 3.5, "HSE06": 5.09}, "last_filled_and_first_empty_levels'_shifts_from_the_polar_phase_eV": {"HSE06": [-0.04, -0.07]}}, "non-polar orthorhombic (Pbcn)": {"not_found": "It wasn't found without stress, so it wasn't tried as a film."}}, "r²SCAN+rVV10_structure_of_the_polar_phase": {"cell_A": [[10.375, 0.0, 0.0], [0.0, 9.93, 0.0], [-0.008, 0.005, 10.409]], "fractional_positions": {"Sr": "0.0010 0.9830 0.0057; 0.2513 0.4842 0.2505", "Zr": "0.0188 0.0125 0.4944; 0.9821 0.2458 0.2472; 0.9816 0.2431 0.7497; 0.0139 0.5191 0.0032; 0.0181 0.5109 0.4992; 0.9891 0.7392 0.2569; 0.9892 0.7348 0.7325; 0.2351 0.0197 0.2550; 0.2322 0.0083 0.7461; 0.2554 0.2326 0.9821; 0.2665 0.2397 0.5068; 0.2327 0.5104 0.7484; 0.2671 0.7444 0.9963; 0.2685 0.7433 0.4974; 0.5150 0.0136 0.0037; 0.5188 0.0091 0.5023; 0.5019 0.2362 0.2608; 0.4856 0.2420 0.7522; 0.5069 0.5099 0.9961; 0.5142 0.5149 0.4982; 0.4798 0.7452 0.2493; 0.4838 0.7427 0.7486; 0.7430 0.0113 0.2464; 0.7363 0.0133 0.7479; 0.7660 0.2444 0.9990; 0.7700 0.2429 0.5010; 0.7319 0.5116 0.2545; 0.7331 0.5111 0.7539; 0.7464 0.7369 0.0118; 0.7644 0.7440 0.5028", "O": "0.1409 0.1606 0.1306; 0.1230 0.1620 0.3761; 0.1281 0.1480 0.6233; 0.1216 0.1543 0.8654; 0.0486 0.4164 0.1756; 0.1838 0.4142 0.4682; 0.0600 0.4206 0.6948; 0.1886 0.4204 0.9492; 0.1155 0.6779 0.1125; 0.1205 0.6498 0.3781; 0.1329 0.6495 0.6216; 0.1154 0.6490 0.8682; 0.0649 0.9247 0.2330; 0.1953 0.9259 0.4492; 0.0609 0.9145 0.6868; 0.1934 0.9062 0.9162; 0.3840 0.1384 0.1264; 0.3758 0.1095 0.3753; 0.3850 0.1068 0.6252; 0.3700 0.0992 0.8734; 0.4231 0.3495 0.4175; 0.3140 0.3351 0.6926; 0.4290 0.3391 0.9314; 0.3855 0.6210 0.1163; 0.3782 0.6171 0.3808; 0.3801 0.6036 0.6253; 0.3660 0.6075 0.8710; 0.3223 0.8603 0.1699; 0.4345 0.8494 0.4239; 0.3199 0.8402 0.6778; 0.4468 0.8421 0.9287; 0.6344 0.1452 0.1271; 0.6264 0.1432 0.3786; 0.6326 0.1508 0.6264; 0.6150 0.1454 0.8790; 0.5341 0.4133 0.1800; 0.6745 0.4068 0.4265; 0.5655 0.4146 0.6837; 0.6812 0.4167 0.9326; 0.6259 0.6404 0.1306; 0.6193 0.6509 0.3771; 0.6320 0.6465 0.6274; 0.6140 0.6465 0.8765; 0.5775 0.9076 0.1745; 0.6885 0.9115 0.4272; 0.5695 0.9111 0.6772; 0.7047 0.9159 0.9326; 0.8762 0.1199 0.1301; 0.8720 0.1049 0.3759; 0.8820 0.1056 0.6217; 0.8609 0.1192 0.8672; 0.8001 0.3427 0.1839; 0.9306 0.3448 0.4280; 0.8132 0.3442 0.6765; 0.9260 0.3564 0.9242; 0.8714 0.6053 0.1266; 0.8657 0.6076 0.3748; 0.8795 0.6011 0.6252; 0.8700 0.6459 0.8810; 0.8330 0.8503 0.1623; 0.9374 0.8340 0.4480; 0.8174 0.8403 0.6874"}}, "run_times": ["one phase's search with PET-MAD, and its r²SCAN+rVV10 relaxations in our DFT code, 5 runs (94 atoms): 1,085 to 2,612 s each on 4 vCPUs (AMD EPYC).", "one phase's search with PET-MAD, and its r²SCAN+rVV10 relaxations in our DFT code, 5 runs (94 atoms): 1,723 to 3,641 s each on 8 vCPUs (AMD EPYC).", "tighter r²SCAN+rVV10 relaxations of the phases in our DFT code, 6 runs (94 atoms): 46 to 75 s each on 8 vCPUs (AMD EPYC, AMD EPYC 9755).", "one phase's r²SCAN+rVV10 relaxations in our DFT code as a clamped film, with starts and steps from PET-MAD, 5 runs (94 atoms): 121 to 302 s each on 8 vCPUs (AMD EPYC, AMD EPYC 9755).", "r²SCAN+rVV10 single points in our DFT code, with a search for lower electronic states and Bader charges (94 atoms): 1,727 s on 8 vCPUs (AMD EPYC 9755).", "the phases, bands and saddle relaxed again in r²SCAN, in our DFT code, with steps from PET-MAD (94 atoms): 1,471 s on 8 vCPUs (AMD EPYC 9755).", "tighter r²SCAN relaxations of the phases in our DFT code (94 atoms): 309 s on 8 vCPUs (AMD EPYC 9755).", "r²SCAN single points in our DFT code, with a search for lower electronic states (94 atoms): 535 s on 8 vCPUs (AMD EPYC 9755).", "the phases, bands and saddle relaxed again in PBEsol, in our DFT code, with steps from PET-MAD (94 atoms): 1,019 s on 8 vCPUs (AMD EPYC 9755).", "tighter PBEsol relaxations of the phases in our DFT code (94 atoms): 190 s on 8 vCPUs (AMD EPYC 9755).", "PBEsol single points in our DFT code, with a search for lower electronic states (94 atoms): 127 s on 8 vCPUs (AMD EPYC 9755).", "the phases, bands and saddle relaxed again in LDA, in our DFT code, with steps from PET-MAD (94 atoms): 1,079 s on 8 vCPUs (AMD EPYC 9755).", "tighter LDA relaxations of the phases in our DFT code (94 atoms): 151 s on 8 vCPUs (AMD EPYC 9755).", "LDA single points in our DFT code, with a search for lower electronic states (94 atoms): 122 s on 8 vCPUs (AMD EPYC 9755).", "HSE06 single points in our DFT code, with a search for lower electronic states (94 atoms): 51 s on one H100."]}